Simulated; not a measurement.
{"formula": "C17H11N3", "space_group": "P-1", "property": "Bader charges", "method": {"name": "r²SCAN+rVV10, with Bader's analysis of the density", "program": "our DFT code", "known_error": "In our tests on over 100 crystals, our DFT code's and VASP's mean charges of an element differed by 0.01 e in the median, and by about 0.3 e at most, in perchlorates, where our DFT code's match a calculation with all the electrons."}, "notes": ["Sites are numbered by element in the order of the structure's list, and are given only where an element's atoms differ by 0.05 e or more.", "A Bader charge is not an oxidation state: in a salt it's usually smaller, and in an alloy it also counts how the atoms share the space.", "Our own script averages the atoms' charges, and gives any maximum of the density on a bond between two like atoms of a non-metal or metalloid to those atoms.", "The remaining notes are on the crystal's structure and ground state.", "In a crystal of molecules, the gap in r²SCAN+rVV10 was typically 35 to 45% narrower than by G₀W₀ in our tests."], "structure": {"cell": {"a": 6.953, "b": 8.527, "c": 11.659, "alpha": 78.81, "beta": 75.42, "gamma": 64.58}, "sites": [["C", "2i", 0.0139, 0.2758, 0.253], ["C", "2i", 0.0026, 0.3007, 0.4573], ["C", "2i", 0.1103, 0.292, 0.3394], ["C", "2i", 0.1381, 0.8799, 0.21], ["C", "2i", 0.1732, 0.1538, 0.0711], ["C", "2i", 0.1804, 0.7057, 0.2059], ["C", "2i", 0.1863, 0.9728, 0.1033], ["C", "2i", 0.2032, 0.7019, 0.5104], ["C", "2i", 0.1929, 0.727, 0.7149], ["C", "2i", 0.2557, 0.1676, 0.9415], ["C", "2i", 0.2665, 0.6321, 0.0982], ["C", "2i", 0.2702, 0.3077, 0.8628], ["C", "2i", 0.276, 0.8848, 0.9993], ["C", "2i", 0.2996, 0.7158, 0.597], ["C", "2i", 0.3166, 0.0073, 0.8982], ["C", "2i", 0.3464, 0.278, 0.7432], ["C", "2i", 0.408, 0.1123, 0.7096], ["H", "2i", 0.0794, 0.3111, 0.5243], ["H", "2i", 0.0689, 0.9393, 0.293], ["H", "2i", 0.1436, 0.6261, 0.2856], ["H", "2i", 0.2218, 0.4342, 0.8929], ["H", "2i", 0.2713, 0.2923, 0.3125], ["H", "2i", 0.2882, 0.6924, 0.4188], ["H", "2i", 0.2683, 0.7364, 0.7827], ["H", "2i", 0.2963, 0.4971, 0.0948], ["H", "2i", 0.3584, 0.3827, 0.6762], ["H", "2i", 0.4604, 0.7169, 0.5729], ["H", "2i", 0.4728, 0.0874, 0.6167], ["N", "2i", 0.1145, 0.28, 0.1333], ["N", "2i", 0.3157, 0.7196, 0.9942], ["N", "2i", 0.3947, 0.9756, 0.7851]], "relaxed_in": "r²SCAN+rVV10", "starting_structure": "a measured one from the Crystallography Open Database"}, "values": {"mean_charges_e": {"C": 0.18, "H": 0.07, "N": -1.28}, "charges_of_unlike_sites_e": {"C1": 0.38, "C2": -0.05, "C3": -0.04, "C4": -0.02, "C5": 0.78, "C6": -0.03, "C7": -0.05, "C8": -0.05, "C9": -0.04, "C10": -0.04, "C11": 0.54, "C12": 0.0, "C13": 0.6, "C14": -0.05, "C15": 0.6, "C16": -0.04, "C17": 0.54, "H1": 0.04, "H2": 0.09, "H3": 0.06, "H4": 0.11, "H5": 0.08, "H6": 0.04, "H7": 0.12, "H8": 0.11, "H9": 0.07, "H10": 0.03, "H11": 0.05}, "mean_basin_volumes_Å3": {"C": 10.1, "H": 6.8, "N": 15.8}}, "ground_state": {"method": "r²SCAN+rVV10", "program": "our DFT code", "energy_above_hull_meV_per_atom": 233, "magnetic_order": "none"}, "notes_on_the_results": {"notes": ["The basins leave out 2% of the cell, where the density is under 0.001 electrons per bohr³.", "The remaining notes are on the crystal's structure and ground state.", "Its volume ends 7% smaller than in the measured structure from which it began. The calculation leaves out thermal and zero-point expansion."]}, "run_times": {"this_property": ["Our DFT code, r²SCAN+rVV10 single point with Bader charges (62 atoms, 80 k-points): 54 s on 16 vCPUs (Intel Xeon)."]}}